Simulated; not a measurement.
{"formula": "BaIrInSn", "space_group": "R3m", "property": "Mössbauer parameters", "of": {"nucleus": "119Sn"}, "method": {"name": "r²SCAN", "program": "dft", "known_error": "In our tests its isomer shifts missed 27 measured ones by 0.12 mm/s on average, and its splittings were typically a quarter off, and too large for tin(II)."}, "notes": ["The parameters are for atoms at rest. Velocities are for the γ ray of 23.87 keV. The splitting has the sign of eQVzz, for the excited level's tabulated quadrupole moment Q of −132 mb (Stone, IAEA, INDC(NDS)-0833, 2021).", "The isomer shift is against CaSnO₃ or SnO₂, from the density at the nucleus by a straight line that is fitted to the measured shifts of 27 sites. How well it ranks similar crystals hasn't been tested.", "Spin–orbit coupling is left out, which can move the gradients at and beside Ir, In and Sn. In our tests it moved some heavy elements' by next to nothing, and Bi's in Bi₂Se₃ by over half."], "values": {"sites": {"Sn": {"isomer_shift_mm_per_s": 1.84, "quadrupole_splitting_mm_per_s": -1.27, "Vzz_1e21_V_per_m2": 15.3, "asymmetry": 0, "Vzz_axis": "along c"}}}, "structure": {"cell": {"a": 4.606, "c": 18.535}, "sites": [["Ba", "3a", 0, 0, 0], ["Ir", "3a", 0, 0, 0.1793], ["In", "3a", 0, 0, 0.7954], ["Sn", "3a", 0, 0, 0.5439]], "relaxed_in": "r²SCAN", "starting_structure": "a calculated one from the Alexandria database"}, "ground_state": {"method": "r²SCAN", "program": "dft", "energy_above_hull_meV_per_atom": 90, "magnetic_order": "none"}, "notes_on_the_results": {"notes": ["By Löwdin's projections, Sn's valence shell holds 1.32 s and 2.67 p electrons, of which the p orbital along the axis of Vzz holds 0.83 electrons, and the two across it 0.92 each on average. These counts move charge from anions to cations, so they compare only between sites with like neighbours, and to about 0.03 electron. In our tests an imbalance of under 0.2 electron followed the gradient poorly. In a few test crystals an s electron was worth about +3.6 mm/s of shift, and a p electron −0.4."]}, "run_times": {"this_property": ["r²SCAN single point with electric field gradients, 2 runs (4 atoms): 20 s (4,000 k-points) and 27 s (8,640 k-points) on 16 vCPUs (Intel Xeon).", "r²SCAN single point (4 atoms, 2,048 k-points): 43 s on 4 vCPUs (Intel Xeon).", "Together these used 15 vCPU-minutes."]}}